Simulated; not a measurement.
{"formula": "Ca4PdAu3", "space_group": "Pmm2", "property": "Bader charges", "method": {"name": "r²SCAN, with Bader's analysis of the density", "program": "our DFT code", "known_error": "In our tests on over 100 crystals, our DFT code's and VASP's mean charges of an element differed by 0.01 e in the median, and by about 0.3 e at most, in perchlorates, where our DFT code's match a calculation with all the electrons."}, "notes": ["Sites are numbered by element in the order of the structure's list, and are given only where an element's atoms differ by 0.05 e or more.", "A Bader charge is not an oxidation state: in a salt it's usually smaller, and in an alloy it also counts how the atoms share the space.", "Our own script averages the atoms' charges, and gives any maximum of the density on a bond between two like atoms of a non-metal or metalloid to those atoms.", "Electrons between the atoms, as in an electride, count as an atom's unless the density has a maximum there.", "The values leave out spin–orbit coupling."], "structure": {"cell": {"a": 4.015, "b": 4.524, "c": 10.911}, "sites": [["Ca", "1a", 0, 0, 0], ["Ca", "1b", 0, 0.5, 0.2891], ["Ca", "1c", 0.5, 0, 0.5122], ["Ca", "1d", 0.5, 0.5, 0.7845], ["Pd", "1a", 0, 0, 0.7238], ["Au", "1b", 0, 0.5, 0.5697], ["Au", "1c", 0.5, 0, 0.2269], ["Au", "1d", 0.5, 0.5, 0.0666]], "relaxed_in": "r²SCAN", "starting_structure": "a calculated one from the Open Quantum Materials Database"}, "values": {"mean_charges_e": {"Ca": 1.39, "Pd": -1.39, "Au": -1.39}, "charges_of_unlike_sites_e": {"Au1": -1.45, "Au2": -1.37, "Au3": -1.37}, "mean_basin_volumes_Å3": {"Ca": 14.7, "Pd": 33.4, "Au": 35.3}}, "ground_state": {"method": "r²SCAN", "program": "our DFT code", "energy_above_hull_meV_per_atom": 2, "magnetic_order": "none"}, "run_times": {"this_property": ["Our DFT code, r²SCAN single point with Bader charges (8 atoms, 432 k-points): 41 s on 4 vCPUs (AMD EPYC)."]}}